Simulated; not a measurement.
{"formula": "Hf4MnIr3", "space_group": "I4/mmm", "property": "electric field gradients and quadrupole couplings", "method": {"name": "r²SCAN", "program": "dft", "known_error": "These runs use's own PAW data, which differ from the ground state's."}, "notes": ["The gradients are for atoms at rest. Vzz is the tensor's principal value of largest size. A coupling is the size of eQVzz/h, for the isotope's tabulated quadrupole moment Q (Stone, IAEA, INDC(NDS)-0833, 2021). A site's number counts its element's sites in the structure's order.", "Spin–orbit coupling is left out, which can move the gradients at and beside Hf and Ir. In our tests it moved some heavy elements' by next to nothing, and Bi's in Bi₂Se₃ by over half."], "caution": "Some of these results are doubtful; see the notes after them.", "values": {"sites": {"Hf": {"Vzz_1e21_V_per_m2": 5.52, "asymmetry": 0.93, "isotope": "177Hf", "quadrupole_coupling_size_MHz": 450, "highest_NQR_line_MHz": 87.6}, "Mn": {"Vzz_1e21_V_per_m2": -0.02}, "Ir1": {"Vzz_1e21_V_per_m2": 17.2, "asymmetry": 0.0, "Vzz_axis": "along c", "isotope": "191Ir", "quadrupole_coupling_size_MHz": 339, "highest_NQR_line_MHz": 169}, "Ir2": {"Vzz_1e21_V_per_m2": -13.8, "asymmetry": 0.0, "Vzz_axis": "along c", "isotope": "191Ir", "quadrupole_coupling_size_MHz": 273, "highest_NQR_line_MHz": 136}}}, "structure": {"cell": {"a": 4.507, "c": 13.413}, "sites": [["Hf", "8g", 0, 0.5, 0.1221], ["Mn", "2a", 0, 0, 0], ["Ir", "2b", 0, 0, 0.5], ["Ir", "4e", 0, 0, 0.2381]], "relaxed_in": "r²SCAN", "starting_structure": "a calculated one from the Alexandria database"}, "ground_state": {"method": "r²SCAN", "program": "dft", "energy_above_hull_meV_per_atom": 68, "magnetic_order": "none"}, "notes_on_the_results": {"notes": ["By Löwdin's projections in the DFT code, Ir1's d orbitals hold 7.94 electrons, and dxy + dx²−y² − (dxz + dyz)/2 − dz² is −0.13, with z along the axis of Vzz; Ir2's d orbitals hold 8.00 electrons, and dxy + dx²−y² − (dxz + dyz)/2 − dz² is −0.06, with z along the axis of Vzz. These counts move charge from anions to cations, so they compare only between sites with like neighbours, and to about 0.03 electron. A positive imbalance makes Vzz more positive, but uneven p orbitals, which aren't counted, often outweigh it.", "The gradient at Ir1 and Ir2 is less sure than the known error says.", "At Hf and Mn, a coarser mesh of k-points may change the gradient by up to a quarter, or by 0.04 × 10²¹ V/m² where it is small.", "At Mn the asymmetry comes out as 0.00, and 55Mn's coupling and highest NQR line as 0.122 and 0.037 MHz. Only Vzz is given as a value, and it shows only that the gradient is near zero, since in a metal so small a one may be mostly the k-mesh's noise.", "Where the asymmetry is near 1, Vzz's sign and axis say little."]}, "run_times": {"this_property": ["r²SCAN single point with electric field gradients (8 atoms, 3,087 k-points): 77 s on 4 vCPUs (Intel Xeon).", "r²SCAN single point with electric field gradients on a coarser k-mesh as a check (8 atoms, 1,600 k-points): 1.7 min on 4 vCPUs (Intel Xeon).", "r²SCAN single point (8 atoms, 800 k-points): 28 s on 4 vCPUs (AMD EPYC).", "Together these used 14 vCPU-minutes."]}}